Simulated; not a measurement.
{"material": "amorphous Ta₈₆Nb₁₄ oxide", "nominal_atomic_percent": {"Nb": 4.0, "O": 71.43, "Ta": 24.57}, "how_its_cells_were_made": "The learned potential PET-MAD-S 1.6 cooled 6 melts of about 98 atoms (starting temperature 4000 to 4400 K) at 87 to 98 K/ps, with its pressure corrected to DFT's, to 45% of their starting temperature, and then to 300 K in a few ps. VASP, in r²SCAN+rVV10 without spin, then relaxed each glass's atoms and volume at 0 K. Springs kept the hot anions from pairing. So fast a quench leaves more disorder than a real glass has, and the composition may really crystallise or unmix.", "cell": "Number 4 of 6. One cell's values scatter about the glass's.", "atoms_in_the_cell": {"Nb": 4, "O": 70, "Ta": 24}, "structure": {"method": "A learned potential's quench, last relaxed in r²SCAN+rVV10 by our DFT code.", "cubic_cell_side_angstrom": 10.999, "positions_angstrom": {"Nb": [[7.21, 5.24, 6.49], [2.92, 0.51, 3.74], [4.26, 1.79, 7.98], [7.6, 9.84, 10.8]], "O": [[4.76, 7.8, 0.0], [9.55, 8.73, 7.83], [4.69, 2.99, 6.68], [2.02, 5.25, 10.04], [10.1, 1.9, 1.3], [5.18, 5.46, 5.71], [5.02, 8.58, 6.68], [7.78, 0.97, 5.12], [2.94, 4.03, 4.72], [10.06, 9.08, 1.75], [7.87, 9.1, 3.79], [9.73, 0.06, 6.65], [9.58, 9.58, 10.21], [2.85, 0.55, 7.55], [5.73, 10.28, 0.3], [0.43, 5.0, 4.39], [9.87, 7.01, 3.38], [5.28, 4.4, 3.06], [0.53, 10.71, 8.83], [7.44, 9.58, 6.43], [1.94, 9.81, 4.41], [8.74, 3.72, 6.61], [2.83, 2.97, 8.74], [1.93, 1.59, 4.87], [1.66, 2.73, 0.3], [5.3, 1.94, 9.55], [4.85, 7.39, 3.07], [6.21, 5.64, 0.19], [1.8, 8.98, 7.06], [10.8, 7.31, 9.67], [3.69, 5.91, 1.25], [7.34, 3.68, 8.94], [4.95, 4.83, 9.27], [1.12, 0.63, 2.6], [7.7, 10.69, 8.99], [2.72, 5.55, 7.15], [1.49, 7.46, 3.62], [1.64, 4.61, 2.11], [4.29, 10.06, 3.97], [10.86, 4.84, 8.4], [4.42, 1.79, 4.23], [5.49, 0.39, 7.4], [9.67, 0.14, 3.67], [2.94, 0.19, 10.43], [3.09, 9.19, 1.7], [8.32, 3.14, 3.1], [10.36, 2.56, 4.77], [0.55, 10.62, 0.48], [3.93, 7.12, 8.65], [3.47, 1.0, 1.95], [2.0, 8.84, 10.19], [7.82, 8.23, 0.73], [6.6, 8.44, 9.25], [0.67, 7.17, 1.15], [1.04, 3.29, 6.86], [4.34, 3.46, 0.53], [4.2, 9.66, 9.01], [8.34, 10.98, 1.09], [0.24, 6.91, 6.49], [6.77, 3.67, 5.22], [9.95, 4.96, 1.85], [7.95, 6.33, 5.42], [3.17, 7.54, 5.32], [8.56, 5.81, 8.05], [6.13, 6.45, 7.67], [7.24, 3.2, 0.66], [9.59, 1.77, 8.71], [7.25, 6.45, 2.57], [9.48, 3.92, 10.47], [10.35, 9.07, 5.14]], "Ta": [[8.47, 2.67, 4.89], [2.72, 4.44, 0.57], [9.66, 10.77, 8.49], [1.79, 4.45, 8.29], [2.28, 10.03, 8.5], [10.06, 6.97, 7.98], [1.01, 8.3, 5.36], [0.37, 5.94, 2.72], [3.39, 8.49, 3.5], [8.47, 7.88, 2.57], [4.05, 9.51, 0.02], [4.24, 6.78, 6.73], [8.75, 10.24, 5.19], [6.1, 9.65, 7.74], [9.03, 3.43, 1.28], [5.51, 6.7, 9.56], [5.48, 5.91, 2.01], [9.22, 3.63, 8.63], [1.95, 1.0, 0.82], [1.1, 3.33, 5.06], [4.74, 3.53, 4.75], [0.26, 8.59, 0.01], [5.9, 3.56, 10.34], [10.15, 0.04, 1.92]]}}, "density": {"method": "The volume that VASP's r²SCAN+rVV10 gave after the learned potential's quench.", "known_error": "It was 4% from the measured density (root mean square) in 45 oxide glasses and dense films.", "g_per_cm3": 7.28}, "thermal_conductivity": {"method": "Calculated by the harmonic theory of Allen and Feldman, in r²SCAN+rVV10 without spin, by our plane-wave PAW DFT code. That relaxed the cell's atoms again at its volume, to 0.003 eV/Å, and found its force constants by perturbation theory, at 500 eV and Γ. They were interpolated to 4×4×4 wavevectors, with the long-ranged forces of the Born charges. A mode's diffusivity sums its couplings to the others by the heat flux, and we gave that sum's delta function a Gaussian's standard deviation of 1.2 meV, which is four spacings of the lower half of the modes. The modes have Bose–Einstein statistics, and the structure is frozen at every temperature. Anharmonicity, the long free paths of sound waves, any electrons' heat and a film's interfaces are left out.", "known_error": "It usually reads low, and it failed its check on films. For about 55 bulk oxide glasses at room temperature, it gave a median 0.8 of the measured value, and 0.65 to 1.1 for eight in ten. About a quarter of those were measured as diffusivities, which we multiplied by our own heat capacities. For 19 oxide and nitride films the median was 0.8 too, but that range was 0.5 to 1.6, and it predicted the changes between one laboratory's films no better than assuming none. In–Zn and In–Ga–Zn oxides read 0.45 to 0.75, and no oxide of Hf or Zr could be checked. Other temperatures are nearly unchecked, and the cold values can be much lower still, as Si₃N₄'s was at 100 K.", "at_300_k_w_per_m_k": 0.698, "along_x_y_and_z_at_300_k_w_per_m_k": [0.674, 0.704, 0.716], "by_temperature_w_per_m_k": {"100 K": 0.368, "150 K": 0.494, "200 K": 0.584, "250 K": 0.65, "300 K": 0.698, "400 K": 0.761, "500 K": 0.798, "600 K": 0.821}}, "dielectric_response": {"method": "Perturbation theory in r²SCAN+rVV10 by our DFT code, on a shifted 2×2×2 mesh, with the ions' part from the harmonic modes at Γ. One soft mode can dominate that part in a cell.", "known_error": "These weren't themselves checked against measurements. In 356 oxide cells both constants were a median 2% above those of a method in VASP, whose static constant erred by about 25% against measured oxides. That one was 1.6 to 1.8 times too high for five of nine films with much La or Zr, and only 0.4 to 0.6 of the four highest measured constants, those of Nb₂O₅, SrTa₂O₆, LaLuO₃ and a bismuth borate.", "electronic_dielectric_constant": 4.52, "static_dielectric_constant": 22.3, "mean_born_charges_e": {"Nb": 5.89, "O": -2.57, "Ta": 6.51}}, "run_times": ["r²SCAN+rVV10 relaxation, perturbation theory with a field and Allen–Feldman sums in our DFT code (98 atoms): 668 s on 16 vCPUs (AMD EPYC)."]}